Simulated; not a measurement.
{"formula": "Rh2ZrIn", "space_group": "Fm-3m", "property": "orbital make-up of the electronic states", "method": {"name": "r²SCAN, with Löwdin's projections of the states", "program": "our DFT code", "known_error": "In our tests on 61 crystals, our DFT code and VASP agreed within 0.05 eV on a centre and 1 point on a share nine times in ten, but another choice of orbitals often changes a share by 10 to 60% of itself, and typically moves a centre by 0.1 eV, or by 0.3 for an early metal's d and 0.7 for a metal's p."}, "notes": ["Our DFT code projects the states on free atoms' orbitals, made orthogonal by Löwdin's method, and our own script averages over energy, so counts and shares are approximate.", "A shell's centre is the mean energy of the middle 80% of its filled states, over all its element's atoms, and its marks are the means around their 10% and 90% points. Its count includes its share of the bonds, so a formally empty shell has one too.", "Energies are from the Fermi level, and states are counted down to −12 eV, or −17 for Zr 4d, In 5s and In 5p. A shell may have gaps between its marks, so its centre is a mean and needn't be a level. Weight in a distant band can pull a mark far out, and the centre too.", "Densities of states are of both spins, and are converged to about 5%, except beside narrow peaks and in dips. Those at the Fermi level are averaged over about 0.1 eV, so beside a steep edge they take in its tail.", "The rest of the states lies in shells that aren't named, such as most elements' outer s, or in no orbital, as between the atoms. Most metals' empty p shells aren't projected on, so their neighbours' counts and shares take in part of that weight.", "These states are calculated without spin–orbit coupling, which would split In 5p."], "caution": "The crystal's structure or ground state is in some doubt; see the notes after the results.", "values": {"filled_shells": {"Rh 4d": {"electrons_per_atom": 8.4, "centre_eV": -2.96, "lower_mark_eV": -4.5, "upper_mark_eV": -1.6}, "Zr 4d": {"electrons_per_atom": 2.8, "centre_eV": -3.2, "lower_mark_eV": -5.6, "upper_mark_eV": -0.9}, "In 5s": {"electrons_per_atom": 1.1, "centre_eV": -6.89, "lower_mark_eV": -8.2, "upper_mark_eV": -2.2}, "In 5p": {"electrons_per_atom": 2.3, "centre_eV": -3.59, "lower_mark_eV": -5.3, "upper_mark_eV": -0.9}}, "states_at_the_fermi_level_per_eV_per_atom": 0.72, "mean_states_per_eV_per_atom_in_ranges_from_the_fermi_level": {"−1.5 to 0 eV": 0.36, "−0.3 to 0 eV": 0.63, "0 to 0.3 eV": 0.78, "0 to 1.5 eV": 0.61}, "shares_at_the_fermi_level_percent": {"Rh 4d": 57, "Zr 4d": 19, "In 5p": 15, "In 5s": 1, "the rest": 8}, "states_at_the_fermi_level_per_eV_per_atom_of_its_element": {"Rh 4d": 0.82, "Zr 4d": 0.55, "In 5s": 0.025, "In 5p": 0.43}}, "structure": {"cell": {"a": 6.471}, "sites": [["Rh", "8c", 0.25, 0.25, 0.25], ["Zr", "4a", 0, 0, 0], ["In", "4b", 0.5, 0.5, 0.5]], "relaxed_in": "r²SCAN", "starting_structure": "a calculated one from the Open Quantum Materials Database"}, "ground_state": {"method": "r²SCAN", "program": "our DFT code", "energy_above_hull_meV_per_atom": 25, "magnetic_order": "ferromagnetic", "kind_of_order_is_decided_in_this_method": false}, "notes_on_the_results": {"notes": ["Within 1.5 eV of the Fermi level the density of states, per eV and atom and averaged over about 0.1 eV, is highest (0.82) at the lower end of that range. Within 1.5 eV of the Fermi level it is lowest (0.097) at −0.65 eV.", "The remaining notes are on the crystal's structure and ground state.", "The crystal lies 25 meV per atom above another structure of this formula, one from OQMD in space group I4/mmm.", "The magnetic order is undecided, since the lowest states are too close to rank with confidence. DFT often gives a metal weak moments that the real one lacks, so this one's may not be real."]}, "run_times": {"this_property": ["Our DFT code, r²SCAN single point with density of states (4 atoms, 10×10×10 k-mesh, 18×18×18 k-mesh for the density of states, spin-polarised): 24 s on 4 vCPUs (AMD EPYC)."]}}